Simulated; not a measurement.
{"formula": "CaSn2Se3", "space_group": "Immm", "property": "refractive index and optical absorption", "method": {"name": "r²SCAN+rVV10 by independent particles, moved to HSE06's gap, without excitons, local fields, phonons or spin–orbit coupling", "program": "dft", "known_error": "In our tests on 54 crystals with direct gaps over 1.2 eV, it missed the refractive index measured below the gap by 3% on average, while Abbe numbers were about a quarter too high, and absorption near the edge was often only half the measured."}, "notes": ["Coordinates of k are in the reciprocal axes of the conventional cell."], "caution": "Some of these results are doubtful; see the notes after them.", "values": {"refractive_index_at_long_wavelengths": 3.96, "electronic_permittivity": 15.7, "refractive_index_at_589_nm": 4.67, "refractive_index_at_589_nm_by_polarisation": {"along a": 5.07, "along b": 4.79, "along c": 4.37}, "birefringence_at_long_wavelengths": 0.924, "birefringence_at_589_nm": 0.701, "abbe_number": null, "onset_of_direct_absorption_at_1_per_μm_eV": 0.99, "onset_above_band_gap_eV": 0.24, "onset_of_direct_absorption_at_10_per_μm_eV": 1.36, "direct_absorption_at_589_nm_per_μm": 31, "efficiency_of_an_ideal_solar_cell_0.5_μm_thick_by_direct_absorption_percent": 20.9}, "structure": {"cell": {"a": 4.226, "b": 5.968, "c": 12.741}, "sites": [["Ca", "2a", 0, 0, 0], ["Sn", "4i", 0, 0, 0.3342], ["Se", "2d", 0.5, 0, 0.5], ["Se", "4j", 0.5, 0, 0.1629]], "relaxed_in": "r²SCAN+rVV10", "starting_structure": "a calculated one from the Alexandria database"}, "ground_state": {"method": "r²SCAN+rVV10", "program": "dft", "energy_above_hull_meV_per_atom": 54, "magnetic_order": "none"}, "notes_on_the_results": {"notes": ["Every transition is moved up by 0.19 eV, which makes the least direct gap 0.97 eV, as in HSE06. The band gap in HSE06 is 0.75 eV, and without phonons nothing is absorbed between the two.", "The transition across r²SCAN+rVV10's least direct gap, at a point near k = (0, 0.56, 0.11), is allowed: its Kane energy 2|p|²/m is 1.96 eV, as a mean over polarisations (0.00 along a, 4.8 along b and 1.1 along c).", "Some polarisation reaches 1 per μm at 0.97 eV, and at 1.35 eV all of them do, a spread of 0.38 eV. By axis, it is first reached at 1.35 eV along a, 0.97 eV along b and 1.01 eV along c.", "Up to 8 eV, the mean ε₂, smoothed by 0.1 eV, has peaks of 19 at 2.3 eV and 20 at 2.8 eV.", "Light of 589 nm lies above the direct gap, so the index there is the real part of a complex one, which we haven't tested and which can change fast with the wavelength. The mean index doesn't rise from 656 nm to 486, where it is 4.43 and 3.93, so it has no Abbe number.", "Sunlight (AM1.5G) offers 57.6 mA/cm² above the band gap of 0.75 eV, of which a film 500 nm thick on a mirror, with no reflection at its front, absorbs 48.5 by direct transitions. With only the radiative loss of a perfect absorber with that gap, a film's efficiency would be 20.9%.", "Spin–orbit coupling, which is left out, narrows the least direct gap by 0.15 eV, and may move the onsets by as much.", "The onsets share the error of HSE06's gap. In our tests on 27 semiconductors to which it gave under 1 eV, HSE06 missed the measured gap by 0.2 eV on average.", "The remaining notes are on the crystal's structure and ground state.", "At its size, the gap in r²SCAN+rVV10 is typically 20 to 40% too narrow, by our tests, and can be under half the real one."]}, "run_times": {"this_property": ["HSE06 single point with band energies (6 atoms, 135 k-points, bands at 9 k-points): 28 s on 16 vCPUs (AMD EPYC).", "r²SCAN+rVV10 single point with independent-particle optics (6 atoms, 192 k-points, 96-point k-mesh for the optics, 78 bands, k·p interpolation between the k-points): 59 s on 4 vCPUs (AMD EPYC).", "r²SCAN+rVV10 single point with independent-particle optics (6 atoms, 192 k-points, 1 k-point for the optics, 15 empty bands): 25 s on 4 vCPUs (AMD EPYC).", "Together these used 13 vCPU-minutes."]}}